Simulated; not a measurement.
{"formula": "AuInS", "space_group": "P2_1/c", "property": "point defect", "of": {"defect": "interstitial Au"}, "method": {"name": "HSE06 supercell at one k-point, with the atoms held where r²SCAN left them after a search in PBEsol, and corrected for its size", "program": "VASP 6.6.1, with our DFT code for the band gap and the permittivities, and pydefect 0.10.1 for the correction"}, "notes": ["Charges from +3 to −1 were calculated, in a supercell of 48 atoms whose images lie 9.9 Å apart. There, at one mean-value k-point, away from Γ, VASP relaxed 14 defect structures with PBEsol, and then, with r²SCAN, the best at each charge that the defect held. A relaxation stops, often at its first step in the second functional, once it is predicted to gain under 4 meV more in the first or 8 meV in the second, and that gain is counted. One that runs out of steps may have up to 50 meV left. The size correction (after Kumagai and Oba) uses a static permittivity of 12 to 25 by axis.", "Where Au has a partly filled d or f shell, its levels are less sure, since its structures and spins come from semilocal functionals, and a hybrid too can misplace such a shell.", "Each charge's spin was chosen at a k-point that splits degenerate levels, and in PBEsol unless another came close there, so a higher one may be the true one. Only its likeliest places were calculated, so a lower one may have been missed. Only the nearest neighbours are listed, so longer bonds may be left out.", "The remaining notes are on the crystal's structure and ground state.", "The gap in r²SCAN is typically 20 to 30% too narrow, by our tests."], "caution": "Some of these results are doubtful; see the notes after them.", "structure": {"cell": {"a": 6.608, "b": 6.419, "c": 7.206, "beta": 114.58}, "sites": [["Au", "4e", 0.2342, 0.2417, 0.2561], ["In", "4e", 0.3674, 0.6139, 0.1963], ["S", "4e", 0.1397, 0.6263, 0.8017]], "relaxed_in": "r²SCAN", "starting_structure": "a calculated one from the Alexandria database"}, "values": {"host_band_gap_eV": 1.39, "stable_charges": [1, 0], "transition_levels": [{"charges": "+1/0", "above_valence_band_eV": null, "below_conduction_band_eV": null}]}, "ground_state": {"method": "r²SCAN", "program": "our DFT code", "energy_above_hull_meV_per_atom": 42, "magnetic_order": "none"}, "notes_on_the_results": {"notes": ["VASP then ran HSE06 on four of the defect's structures and on the perfect cell, with the atoms held. Those are the states that were stable in r²SCAN or might become so, with any other spin that lay lowest in PBEsol but that neither of the two could hold, and the hybrid hasn't tested any other charge. The valence-band top is the perfect cell's highest level, moved by r²SCAN's step from its k-point to the true top, and the gap of 1.4 eV is HSE06's by our DFT code. These values leave out spin–orbit coupling, which hardly changes the ground state's gap.", "A carrier is widely spread in the hybrid. In so small a cell its exchange with itself and the size correction then make its level too deep, so that isn't settled.", "As the Fermi level rises through the gap, the defect's charge goes from +1 to 0. (+1/0) isn't settled, and came out 1.29 eV above the valence-band top and 0.09 eV below the conduction-band bottom. No negative state was found to be stable in the gap.", "Counting from the valence-band top, the study from r²SCAN's energies, in the same gap, has (+1/0) shallow, about 0.018 eV from the conduction-band bottom by a hydrogen-like model.", "At a charge of +1, it has 3 Au at 2.62 to 3.10 Å and 3 In at 2.63 to 2.87 Å. At a charge of 0, with one unpaired electron and 40% of the atoms' spin on two In and four Au, it has 1 S at 2.50 Å, 3 In at 2.76 Å and 2 Au at 2.77 to 2.96 Å, and one In atom has moved 0.9 Å away from it.", "At a charge of 0 a carrier has a wide orbital, which in so small a cell gains up to 0.12 eV too much by exchange with itself, so it may be bound that much less."], "on_the_method": {"known_error": "This sort of defect wasn't checked systematically, but donors' levels deeper than 0.1 eV were 0.3 eV from measured ones on average, and anion vacancies' 0.5 eV."}}, "run_times": {"this_property": ["Our DFT code, r²SCAN single point (12 atoms, 36 k-points): 12 s on 4 vCPUs (Intel Xeon).", "Our DFT code, HSE06 single point with band energies (12 atoms, 64 k-points, bands at 7 k-points): 3.3 min on 16 vCPUs (AMD EPYC).", "Our DFT code, r²SCAN single point with band energies (12 atoms, 80 k-points, bands at 4 k-points): 20 s on 4 vCPUs (Intel Xeon).", "Our DFT code, r²SCAN DFPT Γ-point phonons, permittivity and Born charges with their ground state (12 atoms, 90 k-points, 7×7×7 k-mesh for the density and further k-points of its own for the field's response): 2.1 min on 16 vCPUs (AMD EPYC).", "pydefect, finite-size charge corrections, 18 runs: 1 to 3 s each on 4 vCPUs, summing to 32 s.", "Its runs, timed or not, include those on the perfect crystal, and the semilocal search for the defect's structures."]}}